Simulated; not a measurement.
{"formula": "MoO3", "space_group": "Pnma", "property": "a dopant's or impurity's charge states, levels and formation energy", "of": {"defect": "B on Mo's site"}, "series": ["Guests on Mo's site in MoO3 (Pnma)", "B on Mo's site in different crystals"], "results": {"r²SCAN+rVV10": {"method": {"name": "r²SCAN+rVV10 supercell at one k-point, searched from several starting structures in PBEsol, corrected for its size, and set against HSE06's band edges, with the energies of the states that are stable or nearly so from a larger supercell of 256 atoms", "program": "VASP 6.6.1 for the supercells and the alignment of the band edges, and our DFT code for the host's permittivities, gap in HSE06 and competing phases, with our own scripts for the search, the relaxations and the size correction", "known_error": "As it's run here, against 16 measured levels of s and p elements on a site (12 in Si or Ge), this method was 0.09 eV off on average, or 7% of the gap (34% at worst), where guessing mid-gap is 31% off. That passed our mark. It gave no value for 2 more. The tests of the method as it's run here weren't blind: the calculation, and our rules for which values count, were refined after results on those cases had been seen, though nothing was fitted to them. Formation energies were checked only for 8 interstitial 3d metals in Si, and were 0.43 eV (16%) from measured ones on average, and mostly too low.", "formation_energies": "They are VASP's, all lowered by 0.27 eV, which is our DFT code's difference from it on single points at a charge of +1, each with its own elements. That is because VASP's PAW files here are lighter. At a charge of −1 the shifted energy still lies about 0.17 eV below our DFT code's."}, "values": {"host_band_gap_in_HSE06_eV": 3.25, "stable_charges": [2, 1, 0, -1, -3], "further_charges_may_be_stable": true, "transition_levels": [{"charges": "+2/+1", "above_valence_band_eV": 0.63, "below_conduction_band_eV": 2.62}, {"charges": "+1/0", "above_valence_band_eV": 2.0, "below_conduction_band_eV": 1.25}, {"charges": "0/-1", "above_valence_band_eV": 2.46, "below_conduction_band_eV": 0.79}, {"charges": "-1/-3", "above_valence_band_eV": 2.55, "below_conduction_band_eV": 0.7}], "formation_energy_with_fermi_level_at_valence_band_top_eV": {"+2": 1.47, "+1": 2.1, "0": 4.09, "-1": 6.55, "-2": 9.93, "-3": 11.65}, "formation_energy_with_fermi_level_in_mid_gap_eV": 3.72, "growth_for_these_energies": {"favours_the_defect": "most", "chemical_potentials_from_elements_at_0_K_eV": {"B": -4.79, "Mo": -4.98}, "in_equilibrium_with": ["O₂ gas at 1000 K and 1 bar", "solid B₂O₃ from the Materials Project"]}, "unpaired_electrons": {"+2": 1, "+1": 2, "0": 1, "-1": 0, "-3": 0}, "capture_of_a_carrier": {"charge_before": 0, "captures": "hole", "zero_phonon_line_eV": 2.0, "relaxation_energy_eV": null, "mean_phonon_energy_meV": null, "huang_rhys_factor": null, "classical_barrier_to_nonradiative_capture_eV": null, "emission_peak_if_radiative_eV": null, "emission_width_at_300_K_eV": null}}, "bader_charges": {"method": "Bader's partition of r²SCAN+rVV10's density in our DFT code, on VASP's structures and spins, in units of e. They are usually much smaller than formal charges.", "by_the_cell's_charge": {"+3": {"guest": 2.44, "atom_that_it_replaces": 2.81, "nearest_neighbours": [{"element": "O", "count": 3, "mean_charge": -1.36, "in_the_perfect_crystal": -1.07}]}, "+2": {"guest": 2.44, "atom_that_it_replaces": 2.81, "nearest_neighbours": [{"element": "O", "count": 4, "mean_charge": -1.28, "in_the_perfect_crystal": -1.04}]}, "+1": {"guest": 2.43, "atom_that_it_replaces": 2.81, "nearest_neighbours": [{"element": "O", "count": 3, "mean_charge": -1.37, "in_the_perfect_crystal": -1.07}]}, "0": {"guest": 2.43, "atom_that_it_replaces": 2.81, "nearest_neighbours": [{"element": "O", "count": 4, "mean_charge": -1.09, "in_the_perfect_crystal": -0.98}]}, "−1": {"guest": 2.42, "atom_that_it_replaces": 2.81, "nearest_neighbours": [{"element": "O", "count": 3, "mean_charge": -1.17, "in_the_perfect_crystal": -0.94}]}, "−3": {"guest": 2.34, "atom_that_it_replaces": 2.81, "nearest_neighbours": [{"element": "O", "count": 2, "mean_charge": -1.51, "in_the_perfect_crystal": -0.84}]}}}, "second_code": {"method": "Our DFT code repeated the stable states in r²SCAN+rVV10 as single points on VASP's structures and spins, with its own PAW files and its own energies of the elements. It then searched each for a lower electronic state, with the spin free and the atoms held. The structures, the band edges, any change in a larger supercell and any hydrogen-like estimate are taken from the first calculation, so those aren't checked.", "levels_above_valence_band": {"(+2/+1)": {"VASP_eV": 0.63, "dft_eV": 0.65, "difference_as_percent_of_the_gap": 0.7}, "(+1/0)": {"VASP_eV": 2.0, "dft_eV": 2.12, "difference_as_percent_of_the_gap": 3.8}, "(0/−1)": {"VASP_eV": 2.46, "dft_eV": 2.51, "difference_as_percent_of_the_gap": 1.4}, "(−1/−3)": {"VASP_eV": 2.55, "dft_eV": 2.53, "difference_as_percent_of_the_gap": -0.5}}, "formation_energy_from_the_elements_in_mid_gap": {"VASP_eV": 4.18, "dft_eV": 3.91, "difference_as_percent": -6.5}, "search_by_charge": {"+3": "It found no state more than 0.05 eV lower.", "+2": "It found no state more than 0.05 eV lower.", "+1": "It found no state more than 0.05 eV lower.", "0": "It found no state more than 0.05 eV lower.", "−1": "It found no state more than 0.05 eV lower.", "−3": "It found no state more than 0.05 eV lower."}}, "g0w0": {"method": "Our DFT code ran G₀W₀ from r²SCAN, without spin–orbit coupling, on the host's own cell, with a k-mesh of 4×4×2, and on the defect's closed shells, with the supercell's 128 sites and one k-point. A closed shell's quasiparticle gives the level with the atoms held, and our own code corrects that for the cell's size, taking its charge as a point. VASP's energy of the relaxation that follows is added where an electron leaves, and subtracted where one arrives. A level that takes several electrons at once is the mean of its steps. These levels weren't converged in the cell's size or checked against measurements, and a d or f level can depend strongly on the functional from which G₀W₀ starts.", "host's_gap_eV": 3.52, "levels": {"(0/−1)": {"r²SCAN+rVV10's_level_as_percent_of_HSE06's_gap": 76, "G₀W₀'s_level_above_its_valence_band_eV": 2.44, "as_percent_of_its_gap": 69, "steps": [{"from_charge": -1, "to_charge": 0, "G₀W₀'s_level_with_the_atoms_held_eV": 1.09, "r²SCAN+rVV10's_relaxation_energy_eV": 1.46, "change_in_a_larger_supercell_eV": -0.1}]}}}}, "HSE06": {"method": {"name": "HSE06 supercell at one k-point, with the atoms relaxed from where r²SCAN+rVV10 left them after a search in PBEsol, and also from where the other hybrid did, and corrected for its size, with r²SCAN+rVV10's changes of energy in a larger supercell of 256 atoms", "program": "Our DFT code, after the semilocal runs in VASP 6.6.1, with our own scripts for the search, the relaxations and the size correction", "known_error": "As it's run here, against 18 measured levels of s and p elements on a site (13 in Si or Ge), this method was 0.08 eV off on average, or 9% of the gap (36% at worst), and mostly too high, where guessing mid-gap is 32% off. That passed our mark. The tests of the method as it's run here weren't blind: the calculation, and our rules for which values count, were refined after results on those cases had been seen, though nothing was fitted to them."}, "values": {"host_band_gap_eV": 3.52, "stable_charges": [2, 1, 0, -1, -3], "further_charges_may_be_stable": true, "transition_levels": [{"charges": "+2/+1", "above_valence_band_eV": 0.62, "below_conduction_band_eV": 2.9}, {"charges": "+1/0", "above_valence_band_eV": 2.28, "below_conduction_band_eV": 1.24}, {"charges": "0/-1", "above_valence_band_eV": 2.78, "below_conduction_band_eV": 0.74}, {"charges": "-1/-3", "above_valence_band_eV": 2.81, "below_conduction_band_eV": 0.7}], "capture_of_a_carrier": {"charge_before": 0, "captures": "hole", "zero_phonon_line_eV": 2.28, "relaxation_energy_eV": null, "mean_phonon_energy_meV": null, "huang_rhys_factor": null, "classical_barrier_to_nonradiative_capture_eV": null, "emission_peak_if_radiative_eV": null, "emission_width_at_300_K_eV": null}}}, "DD-RSH-CAM": {"method": {"name": "DD-RSH-CAM supercell at one k-point, with the atoms relaxed from where r²SCAN+rVV10 left them after a search in PBEsol, and corrected for its size, with r²SCAN+rVV10's changes of energy in a larger supercell of 256 atoms", "program": "Our DFT code, after the semilocal runs in VASP 6.6.1, with our own scripts for the search, the relaxations and the size correction", "known_error": "As it's run here, against 16 measured levels of s and p elements on a site (13 in Si or Ge), this method was 0.10 eV off on average, or 10% of the gap (42% at worst), and mostly too high, where guessing mid-gap is 31% off. That passed our mark. It gave no value for 2 more. The tests of the method as it's run here weren't blind: the calculation, and our rules for which values count, were refined after results on those cases had been seen, though nothing was fitted to them."}, "values": {"stable_charges": null, "transition_levels": null}}}, "agreement": "The functionals r²SCAN+rVV10 and HSE06 agree that this defect can turn positive (a donor level) or negative (an acceptor level), and that it is stable at a charge of +2, +1, 0, −1 and −3. A level counts here however deep it is, and needn't dope the crystal. Further charges may be stable in each. The defect has no settled list of charges in DD-RSH-CAM. Of the levels that can be compared, (+1/0) differs most: r²SCAN+rVV10 and HSE06 put it 62% and 65% of the way up their gaps, and differ by 3% of the gap. Levels that aren't settled in DD-RSH-CAM are left out of this comparison, and may differ more. These results aren't independent: the hybrids start from r²SCAN+rVV10's structures and spins, or from each other's, and try no other charge, and r²SCAN+rVV10 takes HSE06's band edges.", "formation_energy_from_the_elements_in_mid_gap": {"about": "The guest comes from its element at 0 K, and any atom that it replaces returns to its own, so no compound limits their chemical potentials. The Fermi level is in the middle of HSE06's gap, and each method has its own lowest charge there. The elements have r²SCAN's structures and magnetic orders in each method, but for weak moments and moves worth under 0.05 eV, and any change that r²SCAN found in a larger supercell is added in each. Unless it's noted otherwise, the r²SCAN and rev-vdW-DF2 values are VASP's, shifted by our DFT code's difference from it on single points in r²SCAN. The HSE06 value comes from the same code and supercells as its levels, with no dispersion forces. The rev-vdW-DF2 value comes from single points in VASP on r²SCAN's structures and spins, at each charge within 0.5 eV of the lowest in r²SCAN. HSE06's and rev-vdW-DF2's formation energies haven't been checked against measurements. HSE06's value rests on elemental Mo, and a hybrid is poorly suited to a metal with partly filled d bands. The shift of VASP's values is 0.27 eV downwards.", "r²SCAN+rVV10": {"program": "VASP, shifted towards our DFT code", "charge": 1, "energy_eV": 3.91}, "HSE06": {"program": "our DFT code", "charge": 1, "energy_eV": 3.24, "by_charge_with_fermi_level_at_valence_band_top_eV": {"+2": 0.87, "+1": 1.48, "0": 3.76, "−1": 6.54, "−3": 12.17}}, "rev-vdW-DF2": {"program": "VASP, shifted towards our DFT code", "charge": 1, "energy_eV": 3.82}, "agreement": {"on_the_sign": "they agree", "spread_eV": 0.67, "spread_as_percent_of_the_mean_size": 18}}, "explaining_quantities": {"about": "These are for the first supercell, and the charges that came out stable, except those whose energy is only an estimate. Each functional relaxes from the last one's structure, and stops once it's predicted to gain under 8 meV more (16 in r²SCAN, after its first step), so distances may be a few hundredths of an Å off its own minimum, or still the last one's. One k-point can split bonds that should be equal, by as much as 6% for a soft centre in a narrow gap, and so a splitting of that size doesn't show a real distortion. A guest's move off its site may be false too. Orbitals are Kohn–Sham ones at the supercell's one k-point, which misses the band edges, and count from that functional's own valence-band top with no correction for the cell's charge, so they aren't transition levels. The nearest atoms needn't all be bonded.", "host_band_edges_on_r²SCAN+rVV10's_structure_with_the_mean_potentials_aligned": {"r²SCAN+rVV10": {"valence_band_top_eV": 0.0, "conduction_band_bottom_eV": 2.3}, "HSE06": {"valence_band_top_eV": -0.65, "conduction_band_bottom_eV": 2.59}}, "host_static_permittivity_in_r²SCAN_principal_values": [6.6, 11.2, 29.5], "r²SCAN+rVV10": {"moments_and_shares": "within VASP's atomic spheres", "nearest_atoms_of_the_replaced_atom_Å": {"O": [1.67, 1.74, 1.94, 1.94]}, "by_charge": {"+3": {"is_settled": false, "nearest_atoms_Å": {"O": [1.35, 1.36, 1.45, 2.56]}, "guest_off_its_site_Å": 1.48, "largest_move_of_a_host_atom_Å": 1.53, "the_cell's_moment_μB": 0, "highest_filled_orbital": {"eV": 0.0, "percent_on_the_guest": 0}, "lowest_empty_orbital": {"eV": 1.93, "percent_on_the_guest": 0}}, "+2": {"nearest_atoms_Å": {"O": [1.39, 1.47, 1.51, 1.58]}, "guest_off_its_site_Å": 1.86, "largest_move_of_a_host_atom_Å": 1.58, "the_cell's_moment_μB": 1, "moment_on_the_guest_μB": 0.0, "highest_filled_orbital": {"eV": 0.1, "percent_on_the_guest": 0}, "lowest_empty_orbital": {"eV": 1.56, "percent_on_the_guest": 0}}, "+1": {"nearest_atoms_Å": {"O": [1.34, 1.37, 1.45], "Mo": [2.6]}, "guest_off_its_site_Å": 1.54, "largest_move_of_a_host_atom_Å": 1.21, "the_cell's_moment_μB": 2, "moment_on_the_guest_μB": 0.0, "highest_filled_orbital": {"eV": -0.01, "percent_on_the_guest": 0}, "lowest_empty_orbital": {"eV": 2.01, "percent_on_the_guest": 1}}, "0": {"nearest_atoms_Å": {"O": [1.45, 1.45, 1.53, 1.53]}, "guest_off_its_site_Å": 1.0, "largest_move_of_a_host_atom_Å": 1.48, "the_cell's_moment_μB": 1, "moment_on_the_guest_μB": -0.01, "highest_filled_orbital": {"eV": 0.61, "percent_on_the_guest": 5}, "lowest_empty_orbital": {"eV": 2.45, "percent_on_the_guest": 0}}, "-1": {"no_atom_moved_in_this_functional": true, "nearest_atoms_Å": {"O": [1.33, 1.41, 1.43, 2.36]}, "guest_off_its_site_Å": 0.74, "largest_move_of_a_host_atom_Å": 1.58, "the_cell's_moment_μB": 0, "highest_filled_orbital": {"eV": 1.08, "percent_on_the_guest": 1}, "lowest_empty_orbital": {"eV": 2.37, "percent_on_the_guest": 0}}, "-3": {"nearest_atoms_Å": {"O": [1.24, 1.3, 2.66, 2.67]}, "guest_off_its_site_Å": 1.12, "largest_move_of_a_host_atom_Å": 0.2, "the_cell's_moment_μB": 0, "highest_filled_orbital": {"eV": 0.96, "percent_on_the_guest": 2}, "lowest_empty_orbital": {"eV": 2.22, "percent_on_the_guest": 0}}}}, "HSE06": {"moments_and_shares": "Hirshfeld's and Voronoi's, in our DFT code", "nearest_atoms_of_the_replaced_atom_Å": {"O": [1.65, 1.72, 1.93, 1.93]}, "by_charge": {"+3": {"is_settled": false, "nearest_atoms_Å": {"O": [1.35, 1.36, 1.42], "Mo": [2.58]}, "guest_off_its_site_Å": 1.46, "largest_move_of_a_host_atom_Å": 1.58, "the_cell's_moment_μB": 0, "highest_filled_orbital": {"eV": 0.01, "percent_on_the_guest": 0}, "lowest_empty_orbital": {"eV": 3.14, "percent_on_the_guest": 1}}, "+2": {"nearest_atoms_Å": {"O": [1.4, 1.48, 1.48, 1.56]}, "guest_off_its_site_Å": 1.86, "largest_move_of_a_host_atom_Å": 1.52, "the_cell's_moment_μB": 1, "moment_on_the_guest_μB": 0.0, "highest_filled_orbital": {"eV": 0.11, "percent_on_the_guest": 0}, "lowest_empty_orbital": {"eV": 2.87, "percent_on_the_guest": 0}}, "+1": {"nearest_atoms_Å": {"O": [1.34, 1.36, 1.41], "Mo": [2.56]}, "guest_off_its_site_Å": 1.55, "largest_move_of_a_host_atom_Å": 1.12, "the_cell's_moment_μB": 2, "moment_on_the_guest_μB": 0.01, "highest_filled_orbital": {"eV": -0.01, "percent_on_the_guest": 0}, "lowest_empty_orbital": {"eV": 3.17, "percent_on_the_guest": 1}}, "0": {"nearest_atoms_Å": {"O": [1.44, 1.46, 1.49, 1.52]}, "guest_off_its_site_Å": 1.0, "largest_move_of_a_host_atom_Å": 1.44, "the_cell's_moment_μB": 1, "moment_on_the_guest_μB": 0.01, "highest_filled_orbital": {"eV": 0.6, "percent_on_the_guest": 4}, "lowest_empty_orbital": {"eV": 3.66, "percent_on_the_guest": 0}}, "-1": {"nearest_atoms_Å": {"O": [1.31, 1.41, 1.44, 2.35]}, "guest_off_its_site_Å": 0.74, "largest_move_of_a_host_atom_Å": 1.58, "the_cell's_moment_μB": 0, "highest_filled_orbital": {"eV": 1.07, "percent_on_the_guest": 2}, "lowest_empty_orbital": {"eV": 3.55, "percent_on_the_guest": 0}}, "-3": {"nearest_atoms_Å": {"O": [1.24, 1.28, 2.69, 2.7]}, "guest_off_its_site_Å": 1.13, "largest_move_of_a_host_atom_Å": 0.2, "the_cell's_moment_μB": 0, "highest_filled_orbital": {"eV": 1.13, "percent_on_the_guest": 6}, "lowest_empty_orbital": {"eV": 3.38, "percent_on_the_guest": 0}}}}}, "structure": {"host": {"relaxed_in": "r²SCAN+rVV10", "relaxed_by": "our DFT code", "cell": {"a": 13.764, "b": 3.678, "c": 3.904}, "sites": [["Mo", "4c", 0.1049, 0.25, 0.0773], ["O", "4c", 0.0888, 0.25, 0.5205], ["O", "4c", 0.2256, 0.25, 0.034], ["O", "4c", 0.4338, 0.25, 0.4997]], "starting_structure": "a measured one from the Crystallography Open Database"}, "defect_in_r²SCAN+rVV10": {"supercell_vectors_Å": [[0.0, 7.357, -7.807], [0.0, -7.357, -7.807], [-13.764, 0.0, 0.0]], "the_16_nearest_atoms_from_the_guest_by_charge_Å": {"+3, not settled": [["O", 0.61, -0.52, -1.08], ["O", 0.31, 1.17, 0.62], ["O", -1.24, -0.54, 0.53], ["O", 1.25, -1.49, 1.66], ["Mo", -2.2, 1.33, 0.49], ["O", -1.91, 1.29, -1.24], ["O", 0.51, -2.59, 0.71], ["Mo", 0.87, -0.63, -2.94], ["Mo", -1.89, -2.49, 0.43], ["Mo", 0.86, 3.0, 1.02], ["O", -1.68, -2.52, -1.29], ["O", 0.6, 3.09, -1.15], ["O", 2.54, -1.54, 1.54], ["O", -1.85, 1.12, 2.56], ["O", 0.36, 1.2, -3.13], ["O", -1.51, -0.62, -3.1]], "+2": [["O", 0.88, 0.75, 0.78], ["O", 0.58, -0.94, -0.97], ["O", -1.05, -0.79, 0.75], ["O", -0.97, 0.77, -0.98], ["Mo", -1.66, -1.03, -1.58], ["O", 0.83, -0.94, 2.78], ["Mo", 1.33, 0.94, 2.58], ["O", -1.09, 0.92, 2.76], ["O", -1.3, 2.74, 0.72], ["O", 0.77, 2.82, -1.12], ["Mo", -1.56, -0.93, 2.56], ["O", 1.27, 0.99, -2.69], ["O", 1.85, 1.72, -1.89], ["Mo", 1.25, -2.77, -0.85], ["O", 1.06, -2.85, 0.88], ["O", -1.17, -2.81, -1.2]], "+1": [["O", 0.63, -0.56, -1.04], ["O", 0.28, 1.2, 0.59], ["O", -1.24, -0.54, 0.53], ["Mo", -2.18, 1.32, 0.53], ["O", -1.93, 1.3, -1.2], ["O", 1.74, -0.75, 1.86], ["O", 0.29, -2.65, 0.76], ["O", 0.82, -0.62, 2.65], ["Mo", 0.88, -0.64, -2.91], ["Mo", -1.84, -2.51, 0.46], ["O", 0.34, 1.17, -3.06], ["Mo", 0.85, 3.03, 1.02], ["O", -1.73, -2.56, -1.28], ["O", 0.57, 3.1, -1.14], ["O", -1.83, 1.09, 2.61], ["O", -1.53, -0.63, -3.05]], "0": [["O", -0.06, 1.43, 0.18], ["O", 0.44, -0.4, -1.33], ["O", 0.89, -0.51, 1.13], ["O", -1.46, -0.41, 0.21], ["O", 0.2, -0.33, 2.25], ["O", -0.02, -2.58, 0.3], ["Mo", -2.35, 1.4, 0.05], ["O", -2.18, 1.41, -1.68], ["Mo", -2.14, -2.34, 0.04], ["Mo", 0.57, -0.48, -3.15], ["Mo", 0.56, 3.19, 0.61], ["O", -2.12, 1.33, 2.2], ["O", 2.91, 1.29, -1.4], ["O", -2.03, -2.37, -1.7], ["O", 0.33, 3.28, -1.58], ["O", 0.05, 1.32, -3.44]], "-1": [["O", -0.1, 0.24, 1.3], ["O", -0.17, -1.26, -0.62], ["O", 0.44, 1.06, -0.86], ["O", -0.4, 2.21, -0.72], ["O", -2.3, 0.4, -0.82], ["O", -0.06, 0.2, -3.01], ["O", -2.48, -1.46, 1.03], ["O", 2.57, -1.35, 1.13], ["Mo", 0.23, -3.17, -0.55], ["Mo", -2.69, -1.4, -1.18], ["Mo", 0.22, 0.41, 3.23], ["O", 0.03, -3.28, 1.17], ["O", -0.35, -1.5, 3.14], ["O", -2.49, 2.25, 1.03], ["O", 2.56, 2.17, 1.18], ["Mo", -2.68, 2.21, -1.18]], "-3": [["O", 0.94, 0.01, -0.81], ["O", -0.88, 0.0, 0.95], ["O", 1.55, -1.89, 1.05], ["O", 1.55, 1.91, 1.05], ["O", -1.45, -1.96, -1.1], ["O", -1.45, 1.99, -1.11], ["O", 0.92, 0.01, 2.96], ["Mo", -0.75, 0.01, 3.01], ["O", -1.0, 0.01, -3.05], ["O", -3.35, 0.01, -1.13], ["O", -1.33, -1.84, 2.79], ["O", -1.33, 1.86, 2.78], ["O", 1.54, -1.81, -2.91], ["O", 1.54, 1.83, -2.91], ["Mo", -0.84, -3.62, -0.81], ["O", 3.71, 0.01, 0.87]]}}}, "notes": {"on all the methods": ["Charges from +3 to −3 were calculated, in a supercell of 128 atoms whose images lie 10.7 Å apart. There, at one mean-value k-point, away from Γ, VASP relaxed 136 defect structures with PBEsol, and then, with r²SCAN+rVV10, the best at each charge that the defect held. A relaxation stops, often at its first step in the second functional, once it is predicted to gain under 4 meV more in the first or 8 meV in the second (16 after its first step), and that gain is counted. One that runs out of steps may have up to 50 meV left. The size correction (after Kumagai and Oba) uses a static permittivity of 7 to 29 by axis. Of the structures in PBEsol, 72 began from random distortions, at charges of +3, +2, +1, 0, −1 and −3, and 17 of these came to no usable end. Where PBEsol left other forms near the best there, the lowest few were relaxed in r²SCAN+rVV10 too. Last, 17 in PBEsol began from the best structure of a nearby charge. That stage, with its finds carried to nearby charges, lowered the first supercell's own state by 0.23 eV at +2.", "Every value leaves out spin–orbit coupling, which in r²SCAN+rVV10 hardly changes the host's gap.", "The host was relaxed with its symmetry kept. On a coarser k-mesh that both codes took, VASP's gap with the supercell's PAW files differs from our DFT code's in HSE06 by −0.014 eV (−0.4%), and in DD-RSH-CAM by −0.025 eV (−0.6%).", "DD-RSH-CAM's share of exact exchange comes from the electronic permittivity in r²SCAN, and wasn't made self-consistent. Fitted to the screening in the random-phase approximation on r²SCAN's bands, its inverse range is 1.38 Å⁻¹.", "The search can still miss a lower structure. In 91 settled defects of a random sample, twelve further random starting structures at each charge that they held lowered the least energy at some Fermi level by over 0.1 eV in 11, in r²SCAN's first supercell. The median of those falls was 0.4 eV (17% of the gap), and the largest 1.9 eV. Counting unstable charges too, 27 of 424 states fell by over 0.1 eV. This record's values include no such further random structures.", "At a charge of +2, the stage with random starts replaced the search's earlier state, for a gain of under 0.5 eV. That earlier state didn't go on to any larger supercell or hybrid, where it could be the lower. ", "To scale any error here, 0.1 eV is 3.1% of this crystal's gap in HSE06. The tests and other runs of ours that the methods' notes cite mostly used earlier builds of the programs."], "on r²SCAN+rVV10": ["Aligned by the mean electrostatic potential, HSE06's valence-band top lies 0.66 eV below r²SCAN+rVV10's, and its conduction-band bottom 0.29 eV above r²SCAN+rVV10's, whose gap is 2.30 eV with the supercell's settings. Unless it is said below, a deep level stays put while those edges move, so its depth changes by that edge's shift.", "With r²SCAN+rVV10, VASP also relaxed the states that are stable or nearly so in a larger supercell, of 256 atoms whose images lie 15.6 Å apart, and corrected them likewise. That changed their energies by +0.23 eV at +3, −0.06 eV at +2, +0.01 eV at +1, +0.01 eV at 0, −0.08 eV at −1, −0.09 eV at −2 and −0.14 eV at −3. The results include those changes, while the structures and the relaxation that follows a capture are the first cell's. Any other charge takes the change of the nearest one that was repeated. Counting from the valence-band top, the first cell alone gave (+3/+2) at 0.51 eV; (+2/+1) at 0.56 eV; (+1/0) at 1.99 eV; (0/−1) at 2.56 eV; (−1/−3) at 2.57 eV. Not all of that is settled. A still larger cell might move (+3/+2) by up to as much again, either way.", "The level (−1/−3) takes more than one electron at once (negative U), and there the charge −2 lies 0.82 eV higher.", "At a charge of −3, it has 2 O at 1.24 to 1.30 Å, where Mo had 4 O at 1.67 to 1.94 Å (of which 2 O are now 2.69 Å away), and lies 1.1 Å off the site. At a charge of −1, it has 3 O at 1.33 to 1.43 Å, where Mo had 4 O at 1.67 to 1.94 Å (of which 1 O is now 2.36 Å away), and lies 0.7 Å off the site, and one O atom has moved 1.6 Å off its site, and two O have formed a bond of 1.43 Å. At a charge of 0, with one unpaired electron and 91% of the atoms' spin on two O, it has 4 O at 1.45 to 1.53 Å, where Mo had 4 O at 1.67 to 1.94 Å (of which 2 O are now 2.28 to 2.60 Å away), and lies 1.0 Å off the site, and one O atom has moved 1.5 Å towards the defect's site, and two O have formed a bond of 1.33 Å. At a charge of +1, with two unpaired electrons and 96% of the atoms' spin on two O, it has 3 O at 1.34 to 1.45 Å, where Mo had 4 O at 1.67 to 1.94 Å (of which 3 O are now 2.65 to 2.84 Å away), and lies 1.5 Å off the site, and one O atom has moved 1.2 Å off its site, and two O have formed a bond of 1.23 Å. At a charge of +2, with one unpaired electron and 83% of the atoms' spin on two O, it has 4 O at 1.39 to 1.58 Å, where Mo had 4 O at 1.67 to 1.94 Å (of which 2 O are now 3.14 Å away), and lies 1.9 Å off the site, and one O atom has moved 1.6 Å off its site, and two O have formed a bond of 1.22 Å.", "At a charge of 0 the defect can capture a hole from the valence-band top, which frees 2.00 eV. The atoms then move, by 4.9 amu^½ Å in mass-weighted distance. Any error in HSE06's gap passes into these energies. With the atoms held, the captured hole's level lies near its band as the supercell's own run has that, which needn't be at the edge from which these energies count. So it may be mixed with that band's states, which would weaken the forces, and the relaxation energy, the phonons' energy, the Huang–Rhys factor, the barrier and any emission aren't settled. In our tests of an earlier version of this method in GaN, emission peaks were 0.15 to 0.9 eV too low, or 4 to 26% of its gap.", "At a charge of +3, some of the holes are in a bond between the host's own O atoms. In r²SCAN+rVV10 the lowest such bond that we found in the perfect crystal, calculated likewise, has its own level (+2/0) 0.48 eV above the valence-band top. The defect's state in r²SCAN+rVV10 lies 0.12 eV higher than it would with such holes in such bonds far away, so they are taken as the host's, and that method counts no charge from +3 up. Whether a charge more positive than +2 is stable isn't known, since that turns on an energy that this method can't give.", "These numbers aren't settled, and are only for information. With the Fermi level at the valence-band top, the formation energy came out at 1.25 eV at a charge of +3. Counted from the valence-band top, the runs put the level (+3/+2) at 0.22 eV.", "O₂ is taken as no richer than at 1000 K and 1 bar, and all else is at 0 K.", "The level (+2/+1) lies inside r²SCAN's own valence band, and would leave the gap if it moved with that edge to HSE06's. In such a compound of Mo, HSE06's gap may be too wide as well as too narrow, and the levels' depths err with it. The edges' error also passes into the formation energies of charged states, and of those with a shallow or localised carrier.", "The chemical potentials rest on energies at 0 K in r²SCAN+rVV10, by our DFT code, of the elements, the host and any competing phases, each relaxed within its symmetry and searched for lower magnetic states in small cells. Those phases were picked from lists of known and predicted crystals by earlier calculations and learned potentials' estimates, so one may have been missed. Unmeasured cells that seem to be only the host with a little of the guest weren't counted.", "By these energies, which may misrank them, this crystal lies at least 24 meV per atom above another form of its formula. Competing phases that are at least four fifths that formula were raised by as much for that part of their atoms, or that difference would count many times over.", "Between the charges +3 and +2 this B's Bader charge changes by only 0.01 e, so the carriers that make that difference probably lie mostly on the host's atoms.", "Between the charges +2 and +1 this B's Bader charge changes by only 0.01 e, so the carriers that make that difference probably lie mostly on the host's atoms.", "Between the charges +1 and 0 this B's Bader charge changes by only 0.01 e, so the carriers that make that difference probably lie mostly on the host's atoms.", "Between the charges 0 and −1 this B's Bader charge changes by only 0.01 e, so the carriers that make that difference probably lie mostly on the host's atoms.", "Between the charges −1 and −3 this B's Bader charge changes by only 0.08 e, so the carriers that make that difference probably lie mostly on the host's atoms.", "This B has no valence electron left to give once the defect's charge is −3, so at −1 the further holes are on the host's atoms.", "Only the nearest neighbours are listed, so longer bonds may be left out."], "on HSE06": ["Our DFT code then relaxed the perfect cell and eight of the defect's structures in HSE06, on the same lattice but without dispersion forces. The perfect cell's atoms moved by up to 0.05 Å, which gained 0.63 eV, and the defect's structures were given the same moves beforehand. The valence-band top and the gap of 3.52 eV are HSE06's by our DFT code for the crystal's own cell, whose atoms were relaxed likewise, but on a k-mesh and with its symmetry kept. That widened the gap by 0.27 eV.", "At a charge of +3, some of the holes are in a bond between the host's own O atoms. In HSE06 the lowest such bond that we found in the perfect crystal, calculated likewise, has its own level (+2/0) 0.63 eV above the valence-band top. The defect's state in HSE06 lies 0.24 eV higher than it would with such holes in such bonds far away, so they are taken as the host's, and that method counts no charge from +3 up. Whether a charge more positive than +2 is stable isn't known.", "At each structure's end our DFT code searched for a lower electronic state, with the net spin free. The atoms were held in that search, so it can miss a state that is lower only once they have moved. For the states that count it found none more than 0.03 eV lower.", "At a charge of +2 the defect was also relaxed from the structure and spin that it has in DD-RSH-CAM, which gave no clearly lower state that it holds tightly.", "With r²SCAN+rVV10, VASP also relaxed the states that are stable or nearly so in a larger supercell, of 256 atoms whose images lie 15.6 Å apart, and corrected them likewise. That changed their energies by +0.23 eV at +3, −0.06 eV at +2, +0.01 eV at +1, +0.01 eV at 0, −0.08 eV at −1, −0.09 eV at −2 and −0.14 eV at −3. HSE06 wasn't run in that cell, and its energies at those charges are given the same changes. A still larger cell might move a level by up to as much again, either way. Any other charge takes the change of the nearest one that was repeated.", "As the Fermi level rises through the gap, the defect's charge seems to go from +3 to +2, then +1, then 0, then −1, then −3. (+3/+2) isn't settled, and came out 0.41 eV above the valence-band top and 3.11 eV below the conduction-band bottom. (+2/+1) lies 0.62 eV above the valence-band top and 2.90 eV below the conduction-band bottom. (+1/0) lies 2.28 eV above the valence-band top and 1.24 eV below the conduction-band bottom. (0/−1) lies 2.78 eV above the valence-band top and 0.74 eV below the conduction-band bottom. (−1/−3) lies 2.81 eV above the valence-band top and 0.70 eV below the conduction-band bottom. It takes more than one electron at once (negative U), and there the charge −2 lies 0.91 eV higher.", "Counting from the valence-band top, the study from r²SCAN+rVV10's energies, in HSE06's gap of 3.25 eV on r²SCAN's structure, has (+3/+2) at 0.22 eV; (+2/+1) at 0.63 eV; (+1/0) at 2.00 eV; (0/−1) at 2.46 eV; (−1/−3) at 2.55 eV. Not all of that study's levels are settled.", "At a charge of −3, it has 2 O at 1.24 to 1.28 Å, where Mo had 4 O at 1.65 to 1.94 Å (of which 2 O are now 2.70 Å away), and lies 1.1 Å off the site. At a charge of −1, it has 3 O at 1.31 to 1.44 Å, where Mo had 4 O at 1.65 to 1.94 Å (of which 1 O is now 2.35 Å away), and lies 0.7 Å off the site, and one O atom has moved 1.6 Å off its site, and two O have formed a bond of 1.41 Å. At a charge of 0, with one unpaired electron and 93% of the atoms' spin on two O, it has 4 O at 1.44 to 1.52 Å, where Mo had 4 O at 1.65 to 1.94 Å (of which 2 O are now 2.25 to 2.63 Å away), and lies 1.0 Å off the site, and one O atom has moved 1.4 Å towards the defect's site, and two O have formed a bond of 1.30 Å. At a charge of +1, with two unpaired electrons and 96% of the atoms' spin on two O, it has 3 O at 1.34 to 1.41 Å, where Mo had 4 O at 1.65 to 1.94 Å (of which 3 O are now 2.66 to 2.82 Å away), and lies 1.6 Å off the site, and one O atom has moved 1.1 Å off its site, and two O have formed a bond of 1.19 Å. At a charge of +2, with one unpaired electron and 84% of the atoms' spin on two O, it has 4 O at 1.40 to 1.56 Å, where Mo had 4 O at 1.65 to 1.94 Å (of which 2 O are now 3.16 Å away), and lies 1.9 Å off the site, and one O atom has moved 1.5 Å off its site, and two O have formed a bond of 1.18 Å.", "The defect's own relaxation in HSE06 gained 0.30 eV at +3, 0.14 eV at +2, 0.05 eV at +1, 0.04 eV at 0, 0.02 eV at −1, 0.36 eV at −2 and 0.03 eV at −3.", "At a charge of 0 the defect can capture a hole from the valence-band top, which frees 2.28 eV. The atoms then move, by 5.1 amu^½ Å in mass-weighted distance. Any error in HSE06's gap passes into these energies. With the atoms held, the captured hole's level lies near its band as the supercell's own run has that, which needn't be at the edge from which these energies count. So it may be mixed with that band's states, which would weaken the forces, and the relaxation energy, the phonons' energy, the Huang–Rhys factor, the barrier and any emission aren't settled. This hybrid's light, as it's calculated here, wasn't checked against measurement.", "In such a compound of Mo, HSE06's gap may be too wide as well as too narrow, and the levels' depths err with it.", "The search can miss holes that are trapped on separate anions, and the hybrid was given a further start for them only where its notes say so, on one choice of atoms. So a state with several holes may lie lower than any here, by some tenths of an eV or more, which would move or add levels on the valence band's side.", "This B has no valence electron left to give once the defect's charge is −3, so at −1 the further holes are on the host's atoms.", "Only the nearest neighbours are listed, so longer bonds may be left out."], "on DD-RSH-CAM": ["Our DFT code then relaxed the perfect cell and seven of the defect's structures in DD-RSH-CAM, on the same lattice but without dispersion forces. The perfect cell's atoms moved by up to 0.10 Å, which gained 2.70 eV, and the defect's structures were given the same moves beforehand. The valence-band top and the gap of 4.65 eV are DD-RSH-CAM's by our DFT code for the crystal's own cell, whose atoms were relaxed likewise, but on a k-mesh and with its symmetry kept. That widened the gap by 0.53 eV. DD-RSH-CAM's share of exact exchange falls from 100% at short range to 20% at long range, which is the inverse of the crystal's electronic permittivity, and is half way between at 0.3 Å. Where a band edge is made of d levels whose shell isn't full, DD-RSH-CAM's gap can be far too wide: by 1 to 3 eV in the monoxides from MnO to NiO (Liu et al., 2020, J. Phys.: Condens. Matter 32, 015502). In our tests it is 0.7 eV too wide in TiO₂, whose shell is empty, and in LiCoO₂, whose cobalt has no moment, it is 6.5 eV where HSE06 gives 4.2.", "At each structure's end our DFT code searched for a lower electronic state, with the net spin free. The atoms were held in that search, so it can miss a state that is lower only once they have moved. For the states that count it found none more than 0.03 eV lower.", "With r²SCAN+rVV10, VASP also relaxed the states that are stable or nearly so in a larger supercell, of 256 atoms whose images lie 15.6 Å apart, and corrected them likewise. That changed their energies by +0.23 eV at +3, −0.06 eV at +2, +0.01 eV at +1, +0.01 eV at 0, −0.08 eV at −1, −0.09 eV at −2 and −0.14 eV at −3. DD-RSH-CAM wasn't run in that cell, and its energies at those charges are given the same changes. A still larger cell might move a level by up to as much again, either way. Any other charge takes the change of the nearest one that was repeated.", "Its levels in DD-RSH-CAM aren't settled, since not every run finished soundly.", "Counting from the valence-band top, the study from r²SCAN+rVV10's energies, in HSE06's gap of 3.2 eV, has (+3/+2) at 0.22 eV; (+2/+1) at 0.63 eV; (+1/0) at 2.00 eV; (0/−1) at 2.46 eV; (−1/−3) at 2.55 eV. That puts (+3/+2) 3.03 eV, (+2/+1) 2.62 eV, (+1/0) 1.25 eV, (0/−1) 0.79 eV and (−1/−3) 0.70 eV below HSE06's conduction-band bottom. Not all of that study's levels are settled.", "These further numbers aren't settled. By DD-RSH-CAM's own states, at +3, +2, +1, 0, −1 and −3, (+3/+2) lies 0.66 eV above the valence-band top, (+2/+1) lies 1.54 eV above the valence-band top, (+1/0) lies 1.40 eV below the conduction-band bottom and (0/−3) lies 0.99 eV below the conduction-band bottom."]}, "run_times": ["HSE06 single point, with a search for lower states, in our DFT code, 2 runs (128 atoms): 1,264 to 1,293 s each on 16 vCPUs (Intel Xeon).", "HSE06 relaxation, with a search for lower states, in our DFT code, 9 runs (128 atoms): 581 to 9,445 s each on 16 vCPUs (AMD EPYC, Intel Xeon).", "HSE06 band edges of the host in our DFT code (16 atoms): 18 s on 16 vCPUs (AMD EPYC).", "HSE06 relaxation of the host's own cell in our DFT code (16 atoms): 95 s on 8 vCPUs (AMD EPYC).", "HSE06 band edges of the host in our DFT code (16 atoms): 56 s on 8 vCPUs (AMD EPYC).", "DD-RSH-CAM single point, with a search for lower states, in our DFT code (128 atoms): 1,015 s on 16 vCPUs (Intel Xeon).", "DD-RSH-CAM relaxation, with a search for lower states, in our DFT code, 7 runs (128 atoms): 1,400 to 9,611 s each on 16 vCPUs (AMD EPYC, Intel Xeon).", "DD-RSH-CAM band edges of the host in our DFT code (16 atoms): 22 s on 16 vCPUs (AMD EPYC).", "DD-RSH-CAM relaxation of the host's own cell in our DFT code (16 atoms): 188 s on 8 vCPUs (Intel Xeon).", "DD-RSH-CAM band edges of the host in our DFT code (16 atoms): 86 s on 8 vCPUs (AMD EPYC).", "DD-RSH-CAM relaxation, with a search for lower states, in our DFT code, which ended unfinished: 21,604 s on 16 vCPUs (Intel Xeon).", "HSE06 single point of a reference in our DFT code, 2 runs (1 to 12 atoms): 20 to 21 s each on 8 vCPUs (AMD EPYC).", "r²SCAN+rVV10 single point, with a search for lower states, in our DFT code, 7 runs (128 atoms): 59 to 162 s each on 16 vCPUs (AMD EPYC, Intel Xeon).", "r²SCAN+rVV10 single point of a reference in our DFT code, 2 runs (1 to 12 atoms): 4 to 6 s each on 8 vCPUs (AMD EPYC, Intel Xeon).", "G₀W₀ of the host in our DFT code (16 atoms): 38 s on 16 vCPUs (Intel Xeon).", "G₀W₀ of a doped supercell in our DFT code, 2 runs (128 atoms): 211 to 218 s each on 16 vCPUs (Intel Xeon)."]}